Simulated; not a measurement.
{"formula": "Na3Cd2OsO6", "space_group": "C2/m", "property": "refractive index and optical absorption", "method": {"name": "r²SCAN by independent particles, moved to HSE06's gap, without excitons, local fields, phonons or spin–orbit coupling", "program": "dft", "known_error": "We have no test on magnets, and in our tests on 54 other crystals with direct gaps over 1.2 eV, it missed the refractive index measured below the gap by 3% on average."}, "notes": ["In a magnet one shift for all transitions is crude, and those within an ion's own shell, which colour many such crystals, are missing. Its magnetic order, with its orbitals, has less symmetry than the given structure, and so adds to any difference between polarisations. Domains, or warmth, would average that part out. If p, d or f levels of Os form a band edge, spin–orbit coupling mixes them, which can brighten a weak or forbidden transition, though not one that parity forbids.", "Spin–orbit coupling, which is left out, may change the gap and this spectrum.", "The onsets share the error of HSE06's gap. In our one test on a magnet of a 4d or 5d metal HSE06's gap was about 2 eV wider than the measured one, and in 44 magnetic insulators of 3d metals it missed by 0.7 eV on average.", "The remaining notes are on the crystal's structure and ground state.", "With spin–orbit coupling a gap in r²SCAN is usually too narrow, so it needn't be nearer the real one than the gap without.", "The magnetic orders were compared without spin–orbit coupling, which is strong on Os, and can change which is lowest.", "r²SCAN can choose the wrong magnetic order, or give one to a crystal that really has none."], "caution": "The crystal's structure or ground state is in some doubt; see the notes after the results.", "structure": {"cell": {"a": 5.689, "b": 9.801, "c": 5.674, "beta": 110.15}, "sites": [["Na", "2a", 0, 0, 0], ["Na", "4g", 0, 0.3332, 0], ["Cd", "4h", 0, 0.1669, 0.5], ["Os", "2d", 0, 0.5, 0.5], ["O", "4i", 0.2816, 0, 0.7071], ["O", "8j", 0.2161, 0.3551, 0.7157]], "relaxed_in": "r²SCAN", "starting_structure": "a calculated one, made by putting other elements into a structure from the Materials Project or the Crystallography Open Database and relaxing it with the learned potential PET-OMat"}, "values": {"refractive_index_at_long_wavelengths": 2.12, "electronic_permittivity": 4.48, "refractive_index_at_589_nm": 2.28, "refractive_index_at_589_nm_by_polarisation": {"perpendicular to the ab plane": 2.03, "at 25° from b": 2.3, "at 25° from a": 2.48}, "birefringence_at_long_wavelengths": 0.277, "birefringence_at_589_nm": 0.452, "abbe_number": null, "onset_of_direct_absorption_at_1_per_μm_eV": 2.59, "onset_above_band_gap_eV": 0.08, "onset_of_direct_absorption_at_10_per_μm_eV": 2.83, "direct_absorption_at_589_nm_per_μm": 0, "efficiency_of_an_ideal_solar_cell_0.5_μm_thick_by_direct_absorption_percent": 10.3}, "ground_state": {"method": "r²SCAN", "program": "dft", "energy_above_hull_meV_per_atom": 0, "magnetic_order": "antiferromagnetic"}, "notes_on_the_results": {"notes": ["Every transition is moved up by 1.21 eV, which makes the least direct gap 2.58 eV, as in HSE06. The band gap in HSE06 is 2.51 eV, and without phonons nothing is absorbed between the two.", "The transition across r²SCAN's least direct gap is weak: its Kane energy 2|p|²/m is 0.16 eV, as a mean over polarisations. The first transition at that point whose mean Kane energy is 1 eV or more lies 2.15 eV higher.", "The polarisations' onsets lie close together: their spread, from where one reaches 1 per μm to where all do, is 0.05 eV.", "Up to 10 eV, the mean ε₂, smoothed by 0.1 eV, has peaks of 3.5 at 3.0 eV, 3.3 at 4.8 eV and 5.1 at 8.0 eV.", "The mean index rises by 0.2794 from 656 to 486 nm, for an Abbe number of 4.6, which doesn't count, since the crystal absorbs at or near those wavelengths.", "Sunlight (AM1.5G) offers 6.1 mA/cm² above the band gap of 2.51 eV, of which a film 500 nm thick on a mirror, with no reflection at its front, absorbs 5.1 by direct transitions. With only the radiative loss of a perfect absorber with that gap, a film's efficiency would be 10.3%.", "The remaining notes are on the crystal's structure and ground state.", "A non-collinear magnetic order, of which none was calculated, is likely to be lower.", "Without a U, the gap in r²SCAN of a compound with moments on an open d shell can be several times too narrow."]}, "run_times": {"this_property": ["HSE06 single point with band energies (24 atoms, 32 k-points, bands at 8 k-points, spin-polarised): 68 s on 16 vCPUs (Intel Xeon).", "r²SCAN single point with independent-particle optics (24 atoms, 144 k-points, 196 bands, k·p interpolation between the k-points, spin-polarised): 3.3 min on 16 vCPUs (Intel Xeon).", "r²SCAN single point with independent-particle optics (24 atoms, 144 k-points, 1 k-point for the optics, 41 empty bands, spin-polarised): 77 s on 16 vCPUs (Intel Xeon).", "Together these used 91 vCPU-minutes."]}}